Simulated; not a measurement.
{"material": "amorphous SiO₂/largely crystalline HfO₂ with an oxide layer of 75% Ga and 25% C", "family": "dipole layers between amorphous silica and largely crystalline hafnia", "design": {"dopant": "C", "codopant": "Ga", "share": 75}, "added_cations_1e14_per_cm2": {"C": 1.81, "Ga": 5.44}, "method": "Learned potentials made this structure. NEP89 quenched the two films, and PET-MAD relaxed them, and then, with every mass set to 25 u, melted the middle of the stack at 5000 K, held it at 3200 K for 4.5 ps, cooled it to 1400 K in 9 ps and then to 100 K, and relaxed it. r²SCAN at 500 eV (PAW, Γ point, dipole correction) then relaxed it for up to 12 steps, towards 0.12 eV/Å. Atoms tagged 0 stayed where the potentials put them, and those tagged 2 moved as one body. The undoped stacks' and crystalline oxides' values were calculated beforehand in the DFT code, with the same PAW files. A threshold shift is the vacuum step of a blank, which is the same stack with a layer of HfO₂, less this stack's. In trials with C alone, no chain of bonds joined the silica to the hafnia in 12 of 16 cells. The shift of such a cell is that of two separate faces with the oxide between them, and not of a bonded gate stack. About half of the carbon was free CO₂.", "check_against_measurements": "This method missed its check: for six elements, differences between mean shifts were 0.32 V off, where 0.25 was allowed and predicting no change gives 0.44. That supports a large change's direction, and not its size. The other quantities are unchecked. No measured shift was compared for C. No measured shift was compared for Ga.", "limits": "There is no silicon channel, gate metal or fixed charge, and the layer was put at the interface by hand. The potentials have no explicit long-range electrostatics. PET-MAD's energies favour large dipoles more than r²SCAN's do, so it probably exaggerates differences between layers. The slab's free faces can set its gap. The melt's height is fixed by an assumed volume for each oxide, which the added thickness mostly repeats.", "note": "This is one small glass. Its step scatters from glass to glass by 0.6 to 1.2 V, depending on the layer, so only the mean of many is a prediction. A state's shares are as the DFT code divides it among the atoms, and another division would give other shares.", "zero_of_the_shifts": "The blank only adds HfO₂ to HfO₂, which should shift nothing, yet its vacuum step lies 0.26 ± 0.05 V from that of the stack with no layer, for an unknown cause. So the zero of these shifts is unsure by about that much, and those from the blank were mostly more negative than the measured ones.", "threshold_shift_of_all_cells_V": {"mean": 0.051, "standard_error": 0.082, "cells": 126, "mean_from_the_stack_with_no_layer": 0.314}, "r2SCAN": {"vacuum_step_hafnia_less_silica_eV": -2.474, "slab_gap_eV": 3.781, "highest_filled_state_shares": {"O": 0.96, "Si": 0.04, "Hf": 0.0, "C": 0.0, "Ga": 0.01}, "lowest_empty_state_shares": {"O": 0.51, "Si": 0.01, "Hf": 0.22, "C": 0.01, "Ga": 0.25}, "threshold_shift_V": 0.569, "largest_force_left_eV_per_angstrom": 1.593, "dopants": {"C": {"effective_coordination_number": 1.99, "oxygen_bond_angstrom": 1.165, "share_of_its_oxygens_on_Si": 0.0, "share_of_its_oxygens_on_Hf": 0.5}, "Ga": {"effective_coordination_number": 3.8, "oxygen_bond_angstrom": 1.856, "share_of_its_oxygens_on_Si": 0.42, "share_of_its_oxygens_on_Hf": 0.47}}, "Si_O_Si_bridges": 43, "oxygens_on_one_Si": 10, "O_O_bonds": 0}, "structure_from_the_learned_potentials": {"cell_angstrom": [10.5, 10.5, 29.0], "elements": "O O O O O Si O Si O O O O Si O Si O Si O Si O O O O Si O Si Si Si O Si O O O Si O Si Si O Si Si O O Si O O Si O Si O O O O O O O Si Si O O O O Si O O O O O O Si O O Si O Hf O O O O Hf Hf O O Hf O O Hf O O Hf O Hf O O O O O Hf O Hf O O O O O O O Hf O O O Hf Hf Hf O O Hf O Hf Hf O O O Hf Hf Hf O O O O O O Hf Hf Hf O O Hf O O O O O O Hf O O C O O Ga Ga O O Ga Ga O O O O O C Ga Ga O O", "tags": "000101110101011001100000000101101110000000101101110011000101111110111101122221211211221121212222121122221221211221121212221111222112111211111212111111111111111111111", "positions_angstrom": [[1.98, 3.914, 7.91], [7.871, 2.614, 8.028], [5.545, 5.747, 6.532], [4.564, 7.295, 9.887], [4.013, 0.08, 5.952], [1.567, 1.671, 11.97], [5.378, 4.838, 10.563], [2.21, 4.361, 11.028], [9.98, 6.447, 5.15], [8.82, 2.83, 13.509], [4.756, 4.007, 8.3], [5.536, 2.138, 10.034], [0.583, 4.335, 8.64], [6.334, 9.155, 10.326], [6.24, 9.463, 11.914], [0.914, 9.46, 8.89], [7.845, 2.907, 6.413], [1.527, 3.306, 12.09], [2.018, 0.027, 9.495], [8.814, 4.104, 5.892], [8.344, 1.584, 5.578], [6.611, 7.559, 8.209], [1.002, 4.284, 5.497], [5.262, 9.753, 6.568], [1.362, 9.98, 6.376], [8.335, 0.04, 6.1], [10.143, 5.045, 5.991], [8.112, 1.909, 14.726], [5.351, 8.254, 5.945], [5.556, 3.325, 15.802], [0.437, 0.996, 12.924], [2.798, 0.661, 8.204], [9.981, 8.691, 14.301], [6.721, 1.768, 11.086], [4.701, 9.345, 12.457], [9.176, 7.733, 5.789], [5.084, 4.227, 6.73], [10.095, 8.07, 7.086], [2.203, 3.553, 6.322], [0.196, 9.522, 7.441], [6.27, 3.27, 6.162], [4.989, 9.603, 8.155], [3.238, 9.899, 12.099], [9.394, 0.018, 7.355], [8.11, 1.484, 10.249], [4.763, 3.543, 9.817], [2.123, 1.965, 6.017], [4.598, 6.161, 11.105], [6.527, 0.538, 12.074], [3.018, 1.011, 12.391], [6.756, 10.362, 6.439], [8.835, 9.25, 5.171], [5.359, 6.661, 12.406], [7.371, 8.601, 12.654], [10.26, 2.956, 8.813], [2.582, 0.539, 6.604], [6.294, 7.138, 6.662], [3.014, 9.716, 10.481], [7.734, 7.048, 5.981], [6.077, 4.704, 16.521], [8.8, 3.829, 10.739], [8.163, 3.827, 12.31], [6.762, 3.065, 12.047], [3.068, 5.658, 11.508], [1.303, 1.162, 10.42], [10.331, 5.324, 7.593], [3.238, 3.35, 10.286], [1.032, 4.948, 10.062], [8.764, 2.744, 9.446], [5.152, 2.174, 16.876], [3.7, 4.014, 5.914], [5.551, 8.395, 9.16], [7.216, 2.512, 18.386], [1.849, 7.387, 22.322], [5.347, 0.704, 23.85], [0.099, 1.017, 22.023], [5.346, 3.511, 23.787], [2.178, 0.737, 16.05], [8.85, 2.137, 22.317], [5.52, 1.152, 18.485], [3.424, 5.223, 17.895], [1.847, 0.704, 23.845], [3.498, 3.82, 19.637], [8.808, 10.244, 19.972], [5.351, 8.764, 23.796], [5.35, 7.388, 22.326], [1.279, 4.051, 15.736], [4.12, 3.731, 15.152], [3.6, 10.053, 23.421], [1.913, 7.689, 20.243], [0.101, 10.055, 23.419], [4.207, 10.492, 15.209], [3.599, 1.018, 22.029], [8.85, 5.952, 23.847], [5.344, 5.95, 23.849], [7.103, 8.796, 21.844], [1.825, 1.157, 18.546], [0.099, 6.27, 22.027], [8.823, 1.197, 18.492], [5.426, 7.666, 20.193], [1.848, 5.951, 23.843], [3.599, 6.271, 22.027], [1.845, 3.511, 23.782], [7.098, 6.272, 22.034], [2.879, 2.814, 17.969], [3.592, 3.541, 21.832], [0.096, 4.8, 23.412], [5.456, 10.148, 20.014], [0.099, 8.791, 21.841], [1.859, 5.003, 20.002], [0.017, 3.968, 19.765], [3.595, 4.801, 23.413], [5.348, 2.137, 22.32], [8.946, 2.448, 20.204], [8.676, 8.339, 16.872], [7.1, 10.054, 23.425], [5.178, 2.423, 20.084], [1.848, 2.136, 22.314], [7.119, 8.999, 19.665], [1.852, 8.762, 23.791], [8.848, 3.513, 23.786], [0.094, 3.542, 21.829], [10.054, 3.939, 16.52], [1.924, 6.536, 18.581], [0.1, 9.178, 19.755], [1.862, 10.203, 20.007], [7.097, 3.545, 21.834], [7.099, 1.022, 22.036], [8.851, 8.763, 23.799], [10.485, 2.72, 18.164], [3.642, 0.203, 18.324], [7.097, 4.802, 23.418], [7.086, 3.858, 19.79], [3.674, 9.152, 19.776], [8.828, 7.706, 19.99], [8.854, 0.705, 23.846], [9.113, 6.844, 18.042], [1.804, 2.408, 20.177], [5.337, 4.915, 19.626], [3.679, 7.72, 18.307], [0.094, 0.15, 18.21], [3.608, 8.795, 21.84], [1.989, 6.972, 16.115], [8.85, 7.39, 22.327], [8.023, 0.299, 14.75], [4.004, 7.451, 15.078], [3.213, 0.38, 15.625], [0.257, 5.324, 18.073], [6.66, 2.659, 14.846], [0.49, 9.764, 13.387], [5.123, 6.507, 18.686], [8.057, 5.325, 12.876], [6.774, 6.987, 17.977], [2.925, 3.962, 16.465], [7.034, 6.192, 16.19], [2.121, 9.103, 12.966], [7.142, 7.398, 14.862], [8.98, 2.274, 16.112], [0.386, 7.865, 18.254], [8.697, 4.986, 19.499], [2.999, 7.222, 15.578], [8.379, 8.982, 15.101], [7.04, 6.831, 13.052], [7.14, 10.449, 18.121], [8.759, 5.496, 16.485]]}, "structure_after_r2SCAN": {"cell_angstrom": [10.5, 10.5, 29.0], "elements": "O O O O O Si O Si O O O O Si O Si O Si O Si O O O O Si O Si Si Si O Si O O O Si O Si Si O Si Si O O Si O O Si O Si O O O O O O O Si Si O O O O Si O O O O O O Si O O Si O Hf O O O O Hf Hf O O Hf O O Hf O O Hf O Hf O O O O O Hf O Hf O O O O O O O Hf O O O Hf Hf Hf O O Hf O Hf Hf O O O Hf Hf Hf O O O O O O Hf Hf Hf O O Hf O O O O O O Hf O O C O O Ga Ga O O Ga Ga O O O O O C Ga Ga O O", "tags": "000101110101011001100000000101101110000000101101110011000101111110111101122221211211221121212222121122221221211221121212221111222112111211111212111111111111111111111", "positions_angstrom": [[1.98, 3.914, 7.91], [7.871, 2.614, 8.028], [5.545, 5.747, 6.532], [4.563, 7.349, 9.884], [4.013, 0.08, 5.952], [1.563, 1.701, 11.96], [5.389, 4.896, 10.544], [2.235, 4.393, 11.038], [9.98, 6.447, 5.15], [9.172, 3.141, 13.121], [4.756, 4.007, 8.3], [5.584, 2.208, 10.026], [0.583, 4.335, 8.64], [6.357, 9.216, 10.298], [6.245, 9.63, 11.851], [0.914, 9.46, 8.89], [7.845, 2.907, 6.413], [1.544, 3.331, 12.095], [2.001, 0.041, 9.486], [8.814, 4.104, 5.892], [8.344, 1.584, 5.578], [6.611, 7.559, 8.209], [1.002, 4.284, 5.497], [5.262, 9.753, 6.568], [1.362, 9.98, 6.376], [8.335, 0.04, 6.1], [10.143, 5.045, 5.991], [8.497, 2.253, 14.372], [5.351, 8.254, 5.945], [5.759, 3.542, 15.126], [0.464, 1.018, 12.957], [2.798, 0.661, 8.204], [9.969, 8.801, 14.419], [6.777, 1.908, 11.072], [4.726, 9.432, 12.415], [9.176, 7.733, 5.789], [5.084, 4.227, 6.73], [10.095, 8.07, 7.086], [2.203, 3.553, 6.322], [0.196, 9.522, 7.441], [6.27, 3.27, 6.162], [4.989, 9.603, 8.155], [3.242, 9.942, 12.082], [9.394, 0.018, 7.355], [8.199, 1.614, 10.313], [4.779, 3.591, 9.816], [2.123, 1.965, 6.017], [4.619, 6.215, 11.088], [6.488, 0.703, 12.059], [3.016, 1.045, 12.386], [6.756, 10.362, 6.439], [8.835, 9.25, 5.171], [5.443, 6.756, 12.339], [7.428, 8.853, 12.62], [10.26, 2.956, 8.813], [2.582, 0.539, 6.604], [6.294, 7.138, 6.662], [2.99, 9.729, 10.486], [7.734, 7.048, 5.981], [6.111, 4.872, 16.013], [8.738, 4.102, 10.472], [8.256, 4.096, 12.065], [6.878, 3.253, 11.95], [3.099, 5.696, 11.519], [1.288, 1.175, 10.425], [10.331, 5.324, 7.593], [3.267, 3.377, 10.314], [1.051, 4.948, 10.063], [8.76, 2.826, 9.384], [5.366, 2.294, 16.062], [3.7, 4.014, 5.914], [5.568, 8.419, 9.148], [7.491, 3.396, 17.832], [2.177, 8.207, 21.676], [5.674, 1.524, 23.204], [0.426, 1.838, 21.378], [5.673, 4.331, 23.142], [2.423, 1.445, 15.534], [9.178, 2.957, 21.671], [5.844, 1.939, 17.914], [3.758, 5.963, 17.233], [2.174, 1.524, 23.199], [3.792, 4.569, 19.048], [9.16, 10.995, 19.319], [5.678, 9.584, 23.15], [5.678, 8.208, 21.68], [1.715, 4.781, 15.156], [4.386, 4.023, 14.407], [3.928, 10.873, 22.775], [2.203, 8.474, 19.554], [0.428, 10.875, 22.774], [4.195, 10.584, 14.919], [3.926, 1.839, 21.384], [9.177, 6.772, 23.201], [5.672, 6.771, 23.204], [7.431, 9.616, 21.199], [2.152, 1.892, 17.929], [0.426, 7.091, 21.382], [9.171, 2.02, 17.839], [5.801, 8.459, 19.488], [2.175, 6.771, 23.197], [3.926, 7.091, 21.381], [2.173, 4.332, 23.136], [7.426, 7.092, 21.388], [3.349, 3.499, 17.356], [3.92, 4.361, 21.186], [0.424, 5.62, 22.766], [5.823, 10.899, 19.3], [0.426, 9.612, 21.196], [2.187, 5.803, 19.363], [0.41, 4.658, 19.145], [3.922, 5.621, 22.768], [5.675, 2.957, 21.675], [9.376, 3.188, 19.545], [8.252, 8.928, 16.964], [7.428, 10.874, 22.78], [5.488, 3.241, 19.474], [2.175, 2.956, 21.668], [7.555, 9.822, 18.904], [2.18, 9.582, 23.145], [9.175, 4.333, 23.14], [0.421, 4.362, 21.183], [10.485, 4.537, 15.864], [2.197, 7.278, 17.92], [0.416, 9.917, 19.095], [2.16, 10.968, 19.398], [7.424, 4.365, 21.189], [7.427, 1.842, 21.39], [9.178, 9.584, 23.153], [10.951, 3.419, 17.51], [3.94, 0.928, 17.76], [7.425, 5.622, 22.773], [7.297, 4.847, 19.113], [4.01, 9.913, 19.125], [9.133, 8.43, 19.46], [9.181, 1.525, 23.201], [9.354, 7.299, 17.685], [2.126, 3.192, 19.547], [5.432, 5.735, 19.326], [3.985, 8.433, 17.686], [0.419, 0.865, 17.578], [3.935, 9.615, 21.194], [2.139, 7.795, 15.558], [9.178, 8.21, 21.681], [8.333, 0.658, 14.52], [4.272, 7.647, 14.604], [3.352, 0.788, 15.229], [0.584, 5.966, 17.428], [7.093, 3.049, 14.413], [0.53, 9.806, 13.476], [5.341, 7.186, 18.17], [8.143, 5.574, 12.704], [7.138, 6.609, 17.73], [3.388, 4.615, 15.818], [7.247, 6.224, 15.846], [2.153, 9.146, 13.009], [7.195, 7.654, 14.758], [9.376, 2.754, 15.709], [0.533, 8.497, 17.63], [9.147, 5.746, 19.095], [3.202, 7.756, 15.039], [8.316, 9.318, 14.98], [7.114, 7.071, 12.928], [7.509, 11.367, 17.488], [9.064, 5.956, 16.004]]}, "run_times": ["melt and quench of 2 cells with the learned potential PET-MAD, 64 runs (165 atoms): 2,053 to 5,381 s each on 4 vCPUs (AMD EPYC, Intel Xeon).", "r²SCAN relaxation, 126 runs (165 atoms): 139 to 1,157 s each on 16 vCPUs (AMD EPYC, Intel Xeon).", "HSE06 single point, 4 runs (165 atoms): 400 to 751 s each on 16 vCPUs (AMD EPYC, Intel Xeon)."]}